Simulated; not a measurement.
{"fragment": "CHCCH(O)CHCCH", "formula": "C6H4O", "face": "Rh(100)", "about": "Part of a network of reactions for the thermal atomic layer deposition of Rh on itself. The slab was cut from the crystal at rev-vdW-DF2's lattice (a = 3.811 Å), and is 7.6 Å thick, with its lowest 60% of atoms held. In rev-vdW-DF2 its surface energy is 14% above that of the lowest face that was tried, (111). In rev-vdW-DF2's tests of this slab with Cl, CO and an adatom, a finer k-mesh than the energies' moved an energy of adsorption by up to 0.01 eV (0.6%), a wider cell (where the site was the same) by 0.007 eV (0.4%), and more held layers by 0.02 eV (1.1%), where the percentages are of those energies' mean size.", "method": "Plane-wave PAW DFT. rev-vdW-DF2 made the structures and vibrations, from starts that learned potentials proposed, and r²SCAN+rVV10, optB88-vdW and RPBE are single points on those structures. optB88-vdW is close kin to rev-vdW-DF2, so their agreement shows little, and RPBE has no dispersion, so it binds large fragments too weakly. A star marks what is adsorbed. Each fragment is alone in its cell on a clean face, where a film that grows is crowded and rough. Energies are electronic, with no zero-point energy unless they say so. The slab is Rh80, with its lowest 48 atoms held, in a cell of 1.16 nm² by 25 Å, with a dipole correction. Its k-mesh is 2×2 shifted for structures and 3×3 for energies, which are extrapolated from a Gaussian smearing of 0.2 eV. Each energy had a search for lower electronic states. rev-vdW-DF2's also tested for a magnet, and the other methods have spin only where it found one. Free molecules and solids were relaxed in rev-vdW-DF2 too, in cells and meshes of their own, and each method has one cutoff for them and the slab. Atoms count as bonded within 1.22 times the sum of their covalent radii plus 0.1 Å, and hollows of different stacking aren't told apart. Wavenumbers are with the slab held still, so by the reduced mass the stretch of a bond to one of its atoms is too low, by up to about half where that atom is much the lighter.", "search": "The learned potential PET-MAD relaxed 112 starts, which were made by docking it at random sites. It then tried 96 changes to the lowest. Another learned potential relaxed 144 more starts. DFT relaxed 3 of the proposed structures.", "known_errors": ["Against 9 binding energies of H, O and small molecules on Ru, Rh and Ir, derived from measurements, the mean absolute error was 0.33 eV (29% of the mean size) in rev-vdW-DF2, 0.49 (43%) in r²SCAN+rVV10, 0.33 (29%) in optB88-vdW and 0.29 (25%) in RPBE. In rev-vdW-DF2, all of them were too strong. RPBE's error is mostly that of NH₃ and two alkanes, which it binds too weakly or not at all. In rev-vdW-DF2, 7 differences between them of over 0.2 eV (0.61 on average) were 25% off, and 100% had the right sign. So rev-vdW-DF2 missed our pass mark (0.2 eV and 25%, with differences under 50% off and 85% right in sign). Trends between faces are barely tested. No measured case had a halogen, a precursor or a large ligand, or was on Mo or a compound.", "A random 75 early fragments were searched again, about three times as hard and from another seed. In rev-vdW-DF2 that found a state over 0.1 eV lower (3% of a mean formation energy) in 6 of them, by at most 0.8 eV. The larger ones among them had had about 50 to 65 starts on PET-MAD, where later ones have 112."], "first_starts_that_became_something_else_on_PET-MAD": {"CHCCHC(O)CCH* + H*": 9, "cyclo[C(CH)CH(O)CHCCH]*": 7, "CHCCHCHO* + CHC*": 6, "CHCCH(O)CHCC* + H*": 5, "others": 13}, "formation_energy_eV": {"reaction": "6 CH4(g) + H2O(g) → CHCCH(O)CHCCH* + 11 H2(g)", "rev-vdW-DF2": 5.75, "r²SCAN+rVV10": 6.27, "optB88-vdW": 5.88, "RPBE": 8.45, "range": "2.70 eV, 41% of their mean size (0.52 eV without RPBE)", "signs": "agree"}, "in_rev-vdW-DF2": {"bonded": "C to 2 Rh (×4); C to 1 Rh; O to 2 Rh", "bonds_to_the_slab_Å": {"C1–Rh(s)": [2.05, 2.06], "C3–Rh(s)": [2.06, 2.08], "C4–Rh(s)": [2.23], "O8–Rh(s)": [2.09, 2.1], "C9–Rh(s)": [2.01, 2.03], "C10–Rh(s)": [2.11, 2.12]}, "own_bonds_Å": {"C1–C3": 1.41, "C3–C4": 1.42, "C4–C6": 1.52, "C6–O8": 1.47, "C6–C9": 1.53, "C9–C10": 1.42}, "bader_charge_e": -1.09, "bader_charges_e": {"C1": -0.2, "C3": -0.21, "C4": -0.07, "C6": 0.47, "O8": -0.87, "C9": -0.22, "C10": -0.22}, "work_function_eV": {"clean": 5.37, "with_it": 4.74}, "d_band_centre_of_the_bonded_atoms_when_clean_eV": -1.69, "largest_move_of_a_slab_atom_Å": 0.19, "wavenumbers_cm-1": "210 214 291 306 343 357 378 408 429 440 492 541 572 577 629 702 711 804 841 858 952 1017 1022 1037 1174 1215 1217 1264 1421 2898 2946 2976 3028", "poses_and_their_eV_above_it_on_the_structures_mesh": [["C to 2 Rh (×4); C to 1 Rh; O to 2 Rh", 0.0], ["C to 2 Rh (×4); C to 1 Rh; O to 2 Rh", 0.63]], "structure_Å": "C1 0.00 0.00 1.51; H2 -0.01 -0.55 2.47; C3 0.05 1.41 1.47; C4 -0.43 2.54 2.18; H5 -1.20 2.44 2.96; C6 0.52 3.72 2.28; H7 0.73 3.98 3.33; O8 -0.02 4.93 1.65; C9 1.76 3.46 1.42; C10 3.18 3.50 1.52; H11 3.69 3.54 2.50; Rh(s) -1.35 -0.54 0.07; Rh(s) 1.33 -0.58 0.06; Rh(s) -1.37 2.22 0.18; Rh(s) 1.38 2.06 0.03; Rh(s) -1.43 4.88 0.09; Rh(s) 1.36 4.94 0.08; Rh(s) 4.02 2.19 0.10; Rh(s) 4.03 4.82 0.10"}, "run_times": ["a search for a fragment's poses with the learned potential PET-MAD (91 atoms): 715 s on 16 vCPUs (AMD EPYC).", "relaxations with a learned potential, and not DFT (91 atoms): 27 s on one shared H100.", "rev-vdW-DF2 relaxation of a slab, 4 runs (80 to 91 atoms): 67 to 413 s each on 16 vCPUs (AMD EPYC, Intel Xeon).", "rev-vdW-DF2 single point on a slab, with a search for lower electronic states, 3 runs (80 to 91 atoms): 36 to 1,377 s each on 16 vCPUs (AMD EPYC, Intel Xeon).", "r²SCAN+rVV10 single point on a slab, with a search for lower electronic states, 2 runs (80 to 91 atoms): 157 to 219 s each on 16 vCPUs (AMD EPYC).", "optB88-vdW single point on a slab, with a search for lower electronic states, 2 runs (80 to 91 atoms): 67 to 129 s each on 16 vCPUs (AMD EPYC, Intel Xeon).", "RPBE single point on a slab, with a search for lower electronic states, 2 runs (80 to 91 atoms): 64 to 153 s each on 16 vCPUs (AMD EPYC, Intel Xeon).", "rev-vdW-DF2 force constants of an adsorbate by finite differences in the DFT code, 2 runs (91 atoms): 763 to 837 s each on 16 vCPUs (AMD EPYC, Intel Xeon)."]}